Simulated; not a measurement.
{"formula": "Fe2RhPd9", "space_group": "P4/mmm", "property": "relaxed structure and formation energy", "method": {"name": "r²SCAN", "program": "dft", "known_error": "On magnetic metals in our tests, it missed measured formation enthalpies by 0.08 eV per atom and volumes by 2% on average. Its competing phases and elements may have used any of our builds. Put on one zero, their energies agreed within 0.13 meV per atom in nine of ten, but about one magnetic run in fifty ended in another state."}, "notes": ["A learned potential took the relaxation's first steps, and DFT finished it. No distortion of lower symmetry was looked for, except any that an order of spins or orbitals brings, so the crystal may be unstable against one.", "The hull is built from a list of measured and predicted phases of these elements, in the same method. Most of those were relaxed by a learned potential and then loosely by DFT, which in a few left the potential's cell as it was.", "In our tests the cohesive energies of 22 transition metals missed by 0.4 eV per atom on average, and a compound carries its elements' errors in proportion.", "The states at the Fermi level are averaged over about 0.1 eV.", "A label such as Pd1 counts that element's sites, in the structure's order.", "The formation energy is relative to ferromagnetic bcc Fe, fcc Rh and fcc Pd (ferromagnetic in r²SCAN, unlike the real metal; the moments lower that metal by about 10 meV per Pd atom).", "Our list of phases has no other structure of this formula, so none was compared.", "r²SCAN puts the magnetic metals Cr, Fe and Co too low in energy beside many of their compounds, so one that has been made can seem unstable, most of all where that element is among its competing phases. In our tests, the formation energies of CoSb, Co₂P, Zr₂Co, HfCo₂, FeGe, FeSi and Cr₃Si lay about 0.1 to 0.2 eV per atom above measured ones, but those of Pt's alloys with Cr or Fe (CrPt₃, FePt, FePt₃ and Fe₃Pt) lay about as far below.", "The calculation leaves out spin–orbit coupling, which is strong on Rh, and can change or remove the moments, and with them the order and any gap.", "r²SCAN can give a metal moments that are too large, or that the real one lacks, and can choose the wrong order."], "values": {"formation_energy_eV_per_atom": -0.078, "energy_above_hull_meV_per_atom": 51, "cohesive_energy_eV_per_atom": 4.38, "band_gap_eV": 0.0, "states_at_fermi_level_per_eV_per_atom": 0.8, "unenhanced_sommerfeld_coefficient_mJ_per_K2_per_mol_of_atoms": 1.88, "density_g_per_cm3": 11.18, "volume_Å3_per_atom": 14.52, "magnetic_order": "ferromagnetic", "kind_of_order_is_decided_in_this_method": true, "net_moment_μB_per_formula_unit": 11.15, "dimensions_of_bonding": 3, "is_polar": false, "nearest_neighbours_Å": {"Fe–Pd": 2.71, "Pd–Pd": 2.72, "Rh–Pd": 2.74}, "neighbours": {"Fe": "12 Pd (4 at 2.71, 4 at 2.73 and 4 at 2.74 Å) [cuboctahedron]", "Rh": "12 Pd (4 at 2.74 and 8 at 2.77 Å) [cuboctahedron]", "Pd1": "4 Rh at 2.74 Å and 8 Pd at 2.77 Å [cuboctahedron]", "Pd2": "8 Pd (4 at 2.73 and 4 at 2.74 Å) and 4 Fe at 2.73 Å [cuboctahedron]", "Pd3": "8 Pd (4 at 2.72 and 4 at 2.73 Å) and 4 Fe at 2.74 Å [cuboctahedron]", "Pd4": "2 Fe at 2.71 Å, 8 Pd (2 at 2.72, 4 at 2.74 and 2 at 2.77 Å) and 2 Rh at 2.77 Å [cuboctahedron]"}, "shortest_distances_of_other_pairs_Å": {"Fe–Fe": 3.86, "Rh–Rh": 3.87, "Fe–Rh": 3.89}, "lowest_mixture_of_other_formulas": [{"formula": "FePd5", "space_group": "Cmmm", "share_of_atoms": 0.833, "formation_energy_eV_per_atom": -0.135, "structure_is_from": "Alexandria"}, {"formula": "FeRh7", "space_group": "Fm-3m", "share_of_atoms": 0.095, "formation_energy_eV_per_atom": -0.065, "structure_is_from": "Alexandria"}, {"formula": "Fe2Pd7", "space_group": "Fmmm", "share_of_atoms": 0.071, "formation_energy_eV_per_atom": -0.157, "structure_is_by_analogy": true}], "energy_above_that_mixture_meV_per_atom": 51}, "structure": {"cell": {"a": 3.87, "c": 11.631}, "sites": [["Fe", "2g", 0, 0, 0.3343], ["Rh", "1a", 0, 0, 0], ["Pd", "1c", 0.5, 0.5, 0], ["Pd", "2e", 0, 0.5, 0.5], ["Pd", "2h", 0.5, 0.5, 0.3349], ["Pd", "4i", 0, 0.5, 0.1706]], "relaxed_in": "r²SCAN", "before_relaxation": {"source": "a calculated one from the Alexandria database", "space_group": "P4/mmm", "cell": {"a": 3.907, "c": 11.675}, "sites": [["Fe", "2g", 0, 0, 0.3326], ["Rh", "1a", 0, 0, 0], ["Pd", "1c", 0.5, 0.5, 0], ["Pd", "2e", 0, 0.5, 0.5], ["Pd", "2h", 0.5, 0.5, 0.3352], ["Pd", "4i", 0, 0.5, 0.1708]]}}, "run_times": {"relaxation_and_ground_state": ["The learned potential PET-OMat, first guess at the structure, which DFT may not use (12 atoms): 7 s on 4 vCPUs (Intel Xeon).", "r²SCAN single point, 5 runs (12 atoms): from 25 s to 48 s (both of those: 256 k-points, spin-polarised, light settings) on 4 vCPUs (Intel Xeon), summing to 2.6 min.", "r²SCAN single point, 14 runs (spin-polarised): from 12 s (12 atoms, 648 k-points) to 55 s (24 atoms, 128 k-points, light settings) on 16 vCPUs, summing to 6.3 min.", "r²SCAN relaxation, 2 runs (spin-polarised): 12 s (12 atoms, 256 k-points, 5 steps) and 26 s (24 atoms, 128 k-points, 4 steps) on 16 vCPUs (AMD EPYC).", "r²SCAN single point with band energies (12 atoms, 648 k-points, bands at 126 k-points, spin-polarised): 27 s on 16 vCPUs (AMD EPYC).", "Together these used 2.1 vCPU-hours."]}}